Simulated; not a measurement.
{"formula": "ZnV2O6", "space_group": "C2/m", "property": "point defect", "of": {"defect": "F on O's site", "site": ["O", "4i", 0.3458, 0, 0.8888]}, "method": {"name": "HSE06 supercell at one k-point, with the atoms held where r²SCAN left them after a search in PBEsol, and corrected for its size", "program": "VASP 6.6.1, with our DFT code for the band gap and the permittivities, and pydefect 0.10.1 for the correction", "known_error": "Twenty donors' levels were 0.13 eV from measured ones on average, but the eight deeper than 0.1 eV were 0.3 off and the worst 1.2."}, "notes": ["Charges from +1 to −1 were calculated, in a supercell of 72 atoms whose images lie 9.6 Å apart. There, at one mean-value k-point, away from Γ, VASP relaxed nine defect structures with PBEsol, and then, with r²SCAN, the best at each charge that the defect held. A relaxation stops, often at its first step in the second functional, once it is predicted to gain under 4 meV more in the first or 8 meV in the second, and that gain is counted. One that runs out of steps may have up to 50 meV left. The size correction (after Kumagai and Oba) uses a static permittivity of 10 to 27 by axis. Of three sites it is on the one that is lowest at a charge of +1, by 0.02 and 0.31 eV in PBEsol. Its other charges were started only there, and on another site its levels may differ.", "Only the nearest neighbours are listed, so longer bonds may be left out.", "In such a compound of V, HSE06's gap may be too wide as well as too narrow, and the levels' depths err with it.", "The remaining notes are on the crystal's structure and ground state.", "A measured crystal that otherwise matches it is reported with a distortion to a lower symmetry, which the calculated one lacks.", "In our tests on thirteen oxides of pentavalent V, the gap in r²SCAN was from 13% narrower than the measured one to 30% wider, and more often wider."], "caution": "Some of these results are doubtful; see the notes after them.", "structure": {"cell": {"a": 9.265, "b": 3.477, "c": 6.633, "beta": 110.34}, "sites": [["Zn", "2a", 0, 0, 0], ["V", "4i", 0.1958, 0, 0.6607], ["O", "4i", 0.0379, 0, 0.7276], ["O", "4i", 0.3059, 0, 0.4325], ["O", "4i", 0.3458, 0, 0.8888]], "relaxed_in": "r²SCAN", "starting_structure": "a measured one from the Crystallography Open Database"}, "values": {"host_band_gap_eV": 3.82, "stable_charges": [1, 0], "transition_levels": [{"charges": "+1/0", "above_valence_band_eV": 1.99, "below_conduction_band_eV": 1.83}]}, "ground_state": {"method": "r²SCAN", "program": "our DFT code", "energy_above_hull_meV_per_atom": 4, "magnetic_order": "none"}, "notes_on_the_results": {"notes": ["VASP then ran HSE06 on three of the defect's structures and on the perfect cell, with the atoms held. Those are the states that were stable in r²SCAN or might become so, and the hybrid hasn't tested any other charge. The valence-band top is the perfect cell's highest level, moved by r²SCAN's step from its k-point to the true top, and the gap of 3.8 eV is HSE06's by our DFT code.", "As the Fermi level rises through the gap, the defect's charge goes from +1 to 0. (+1/0) lies 1.99 eV above the valence-band top and 1.83 eV below the conduction-band bottom. No negative state was found to be stable in the gap.", "Counting from the valence-band top, the study from r²SCAN's energies, in the same gap, has (+1/0) at 2.37 eV.", "At a charge of +1, it has 1 V at 1.91 Å and 1 Zn at 2.32 Å, where O had 1 V at 1.66 Å and 1 Zn at 2.21 Å. At a charge of 0, with one unpaired electron and 81% of the atoms' spin on one V, it has 1 V at 1.95 Å and 2 Zn at 2.23 to 2.32 Å, where O had 1 V at 1.66 Å and 2 Zn at 2.21 Å.", "At a charge of −1 the extra electrons spread widely from each of the search's usual starting structures that settled in PBEsol, whose conduction band lies too low. So three distorted starting structures were relaxed again at a k-point where that band lies 0.10 eV higher. None gave a settled structure with those electrons localised in the gap. A DX centre isn't ruled out.", "The remaining notes are on the crystal's structure and ground state.", "The crystal's relaxation began in space group C2 with 9 atoms in the primitive cell, and ended within 0.03 Å of the higher symmetry of space group C2/m."]}, "run_times": {"this_property": ["Our DFT code, r²SCAN single point (9 atoms, 108 k-points): 6 s on 4 vCPUs (AMD EPYC).", "Our DFT code, HSE06 single point with band energies (9 atoms, 108 k-points, bands at 5 k-points): 45 s on 16 vCPUs (AMD EPYC).", "Our DFT code, r²SCAN single point with band energies (9 atoms, 240 k-points, bands at 4 k-points): 20 s on 4 vCPUs (Intel Xeon).", "Our DFT code, r²SCAN DFPT Γ-point phonons, permittivity and Born charges with their ground state (9 atoms, 144 k-points, further k-points of its own for the field's response): 17 s on 16 vCPUs (AMD EPYC).", "pydefect, finite-size charge corrections, 12 runs: 2 to 4 s each on 4 vCPUs, summing to 31 s.", "Its runs, timed or not, include those on the perfect crystal, and the semilocal search for the defect's structures."]}}